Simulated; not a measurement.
{"formula": "Rb2Mg(CO3)2", "space_group": "R-3m", "property": "relaxed structure and formation energy", "method": {"name": "r²SCAN", "program": "dft", "known_error": "On oxides and halides in our tests, it missed measured formation enthalpies by 0.07 eV per atom and volumes by 1% on average. Its competing phases and elements may have used any of our builds. Put on one zero, their energies agreed within 0.13 meV per atom in nine of ten, but about one magnetic run in fifty ended in another state."}, "notes": ["A learned potential took the relaxation's first steps, and DFT finished it. No distortion of lower symmetry was looked for, except any that an order of spins or orbitals brings, so the crystal may be unstable against one.", "The hull is built from a list of measured and predicted phases of these elements, in the same method. Most of those were relaxed by a learned potential and then loosely by DFT, which in a few left the potential's cell as it was.", "The formation energy is relative to bcc Rb, hcp Mg, graphite and O₂ molecules.", "Our list of phases has no other structure of this formula, so none was compared.", "The gap in r²SCAN is typically 20 to 30% too narrow, by our tests."], "structure": {"cell": {"a": 5.227, "c": 18.294}, "sites": [["Rb", "6c", 0, 0, 0.2095], ["Mg", "3a", 0, 0, 0], ["C", "6c", 0, 0, 0.3982], ["O", "18h", 0.1425, 0.8575, 0.6003]], "relaxed_in": "r²SCAN", "before_relaxation": {"source": "a calculated one, made by putting other elements into a structure from the Materials Project or the Crystallography Open Database and relaxing it with the learned potential PET-OMat", "space_group": "R-3m", "cell": {"a": 5.277, "c": 19.01}, "sites": [["Rb", "6c", 0, 0, 0.2109], ["Mg", "3a", 0, 0, 0], ["C", "6c", 0, 0, 0.3965], ["O", "18h", 0.1426, 0.8574, 0.6017]]}}, "values": {"formation_energy_eV_per_atom": -2.022, "energy_above_hull_meV_per_atom": 11, "cohesive_energy_eV_per_atom": 5.25, "band_gap_eV": 5.03, "gap_is_direct": true, "least_direct_gap_eV": 5.03, "density_g_per_cm3": 3.63, "volume_Å3_per_atom": 13.12, "magnetic_order": "none", "dimensions_of_bonding": 3, "is_polar": false, "nearest_neighbours_Å": {"C–O": 1.29, "Mg–O": 2.11, "Rb–O": 2.83}, "neighbours": {"Rb": "9 O (6 at 2.83 and 3 at 3.14 Å), 4 C (3 at 3.20 and 1 at 3.45 Å) and 3 Rb at 3.40 Å [3 more O at 3.71 Å]", "Mg": "6 O at 2.11 Å [MgO₆ octahedron]", "C": "3 O at 1.29 Å and 4 Rb (3 at 3.20 and 1 at 3.45 Å)", "O": "1 C at 1.29 Å, 1 Mg at 2.11 Å and 3 Rb (2 at 2.83 and 1 at 3.14 Å)"}, "shortest_distances_of_other_pairs_Å": {"Rb–Mg": 3.77}, "lowest_mixture_of_other_formulas": [{"formula": "Rb2CO3", "space_group": "P2_1/c", "share_of_atoms": 0.545, "formation_energy_eV_per_atom": -1.885, "structure_is_from": "the Materials Project"}, {"formula": "MgCO3", "space_group": "R-3c", "share_of_atoms": 0.455, "formation_energy_eV_per_atom": -2.211, "structure_is_from": "the Materials Project"}], "energy_above_that_mixture_meV_per_atom": 11}, "notes_on_the_results": {"notes": ["Through its 6 O, Mg shares corners with 6 C. Through its 3 O, C shares corners with 3 Mg. That count leaves out Rb.", "No moments survive from a start with parallel spins.", "The band gap is direct, at Γ."]}, "run_times": {"relaxation_and_ground_state": ["r²SCAN single point, 2 runs (11 atoms): 11 s (108 k-points, spin-polarised) and 11 s (245 k-points) on 4 vCPUs (Intel Xeon).", "r²SCAN relaxation (11 atoms, 108 k-points, 6 steps): 15 s on 4 vCPUs (Intel Xeon).", "r²SCAN single point with band energies, 2 runs (11 atoms, 108 k-points): 10 s (bands at 13 k-points) and 13 s (bands at 60 k-points) on 4 vCPUs (Intel Xeon).", "Together these used 4.0 vCPU-minutes."]}}